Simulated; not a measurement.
{"formula": "LaAu2In2", "space_group": "I4/mmm", "property": "surface energy and work function", "of": {"face": "(1 0 1)", "terminations": ["La, with In at 1.04 Å beneath it as cut", "In, with Au at 0.59 Å beneath it as cut"]}, "method": {"name": "r²SCAN on a slab", "program": "dft", "known_error": "In our r²SCAN tests, work functions were 0.2 eV too low on average and up to 0.7 (37 faces of 16 crystals), and five elements' mean surface energies within 21% of measurement; compounds' are untested."}, "notes": ["The surface stress is rough: in our test on one face of a metal, it went from 0.8 to 1.9 N/m with the mesh and the thickness.", "The cut breaks 13.8 La–Au (3.39 Å), 13.8 La–In (3.81 Å), 6.9 Au–In (2.82 Å) and 6.9 In–In (3.11 Å) bonds per nm², for the two new faces together.", "The slab's two sides differ, so its energy and stress are their means, and any pair of numbers is in the order of the terminations.", "The slab is bare and stoichiometric. A learned potential (PET-OMat) chose its cut and starting positions, from which r²SCAN relaxed it, with its middle held. A reconstruction may have been missed, and no other thickness was tried.", "The values leave out spin–orbit coupling."], "values": {"mean_surface_energy_J_per_m2": 0.99, "work_function_eV": [2.87, 4.15], "mean_tensile_surface_stress_averaged_over_directions_N_per_m": 0.7, "outer_atoms_move_out_from_slab_middle_A": [{"La": -0.48}, {"In": 0.14}]}, "structure": {"cell": {"a": 4.392, "c": 12.456}, "sites": [["La", "2a", 0, 0, 0], ["Au", "4e", 0, 0, 0.3916], ["In", "4d", 0, 0.5, 0.25]], "relaxed_in": "r²SCAN", "starting_structure": "a calculated one from the Alexandria database", "slab": {"atoms": 20, "thickness_A": 16.6, "surface_cell": {"a": 4.39, "b": 6.96, "gamma": 108.4}}}, "ground_state": {"method": "r²SCAN", "program": "dft", "energy_above_hull_meV_per_atom": 0, "magnetic_order": "none"}, "notes_on_the_results": {"notes": ["Another cut of this face gives 1.0 J/m²."]}, "run_times": {"this_property": ["The learned potential PET-OMat, first guess at the structure, which DFT may not use (5 atoms): 8 s on 4 vCPUs (AMD EPYC).", "The learned potential PET-OMat, screening and relaxations of candidate slabs, 3 runs (at most 112 atoms): from 39 s (1 face) to 3.1 min (12 faces) on 16 vCPUs, summing to 4.5 min.", "r²SCAN relaxation in a fixed cell, 5 runs (cell with vacuum): from 44 s (20 atoms, 81 k-points, 4 steps) to 2.0 min (40 atoms, 30 k-points, 5 steps) on 16 vCPUs, summing to 6.8 min.", "r²SCAN single point, 8 runs: from 43 s (30 atoms, 72 k-points, cell with vacuum) to 2.2 min (40 atoms, 56 k-points, cell with vacuum) on 16 vCPUs, summing to 9.5 min.", "r²SCAN single point, 2 runs (5 atoms): 89 s (1,664 k-points) and 94 s (1,728 k-points) on 4 vCPUs (Intel Xeon).", "Together these used 5.8 vCPU-hours.", "These runs were for 5 cuts of its faces together."]}}